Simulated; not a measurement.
{"formula": "Rb3Cd2FeCl9", "space_group": "C2/m", "property": "effective masses", "method": {"name": "r²SCAN+U+rVV10 without spin–orbit coupling or phonons, as the bare bands' conductivity masses, averaged over each edge's carriers at 300 K", "program": "The DFT code and BoltzTraP2 26.3.1"}, "notes": ["A carrier's mass is the harmonic mean over directions.", "The distance to the next band is the least at one k-point, among the states within 0.1 eV of the edge.", "The masses are averaged over magnetic domains.", "The moments are held in their order, which a real crystal may have lost at 300 K. Another order, even of nearly the same energy, can halve or double a heavy mass.", "Values are capped at 50 mₑ. A heavier mass is only rough, and the interpolation's noise can make it far too light.", "These masses can depend strongly on the U, and with the same U two codes differed by a quarter in one of our tests. Real carriers in such a crystal may hop as small polarons, which are left out.", "The remaining notes are on the crystal's structure and ground state.", "In our tests on five chlorides and bromides, the gap in r²SCAN with a U was up to 1.5 eV too narrow.", "r²SCAN+U+rVV10 can choose the wrong magnetic order, or give one to a crystal that really has none.", "With a U, an order of the d orbitals can distort a crystal far more than it really does."], "caution": "Some of these results are doubtful; see the notes after them.", "values": {"electron_mass_mₑ": 0.32, "electron_masses_by_direction_mₑ": {"at 11° from the normal to the ab plane": 0.33, "across that direction": 0.31}, "electron_density_of_states_mass_mₑ": 0.31, "effective_density_of_conduction_states_at_300_K_per_cm3": 4.4e+18, "distance_to_the_next_conduction_band_of_its_spin_eV": 0.72, "hole_mass_mₑ": 42, "hole_masses_by_direction_mₑ": {"along a": 21, "along b": "over 50", "along c": "over 50"}, "hole_density_of_states_mass_mₑ": 12, "effective_density_of_valence_states_at_300_K_per_cm3": 1e+21, "distance_to_the_next_valence_band_of_its_spin_eV": 0.34}, "structure": {"cell": {"a": 12.493, "b": 7.219, "c": 8.825, "beta": 90.19}, "sites": [["Rb", "2a", 0, 0, 0], ["Rb", "4i", 0.3318, 0, 0.6686], ["Cd", "4i", 0.334, 0, 0.1742], ["Fe", "2c", 0, 0, 0.5], ["Cl", "2b", 0, 0.5, 0], ["Cl", "4e", 0.25, 0.25, 0], ["Cl", "4i", 0.1693, 0, 0.3484], ["Cl", "8j", 0.0747, 0.2421, 0.6649]], "relaxed_in": "r²SCAN+U+rVV10 (U = 2.5 eV on Fe)", "starting_structure": "a calculated one from the Alexandria database"}, "ground_state": {"method": "r²SCAN+U+rVV10", "program": "dft", "energy_above_hull_meV_per_atom": 21, "magnetic_order": "antiferromagnetic"}, "notes_on_the_results": {"notes": ["Holes: 20.6 mₑ along a, 55 along b and 270 along c, with a harmonic mean of 42.5. Their density-of-states mass, with all bands and valleys, is 12.1 mₑ. At the edge's own wavevector, the next band of its spin lies 0.65 eV lower. Among the states within 0.1 eV of the edge, that vertical distance falls to about 0.34 eV.", "The magnetic cell is twice as large as the crystal's primitive cell. That folds the bands, so the next band can be the same one, brought from another wavevector.", "The remaining notes are on the crystal's structure and ground state.", "The crystal's relaxation began in space group P-3m1 with 15 atoms in the primitive cell, and didn't keep that symmetry."], "on_the_method": {"known_error": "We have no test on magnets or on bands as narrow as its holes', whose masses depend strongly on the functional and the U, and whose real carriers often hop as small polarons."}}, "run_times": {"this_property": ["r²SCAN+U+rVV10 single point with band energies, 6 runs (30 atoms, 64 k-points, spin-polarised): from 1.7 min to 5.0 min (both of those: bands at 320 k-points) on 16 vCPUs, summing to 19 min.", "BoltzTraP2, band interpolation and Boltzmann transport (30 atoms, 6 bands, 452 irreducible k-points): 13 s on 4 vCPUs (Intel Xeon).", "Together these used 5.2 vCPU-hours."]}}